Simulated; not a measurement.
{"formula": "Mn3Co", "space_group": "P4/mmm", "property": "optical response and colour of a metal", "method": {"name": "r²SCAN", "program": "dft", "known_error": "In our tests on 21 metals, its reflectance near 633 nm missed the measured one by 4 percentage points in the median, but by 19 to 28 in copper, TiN and AuAl₂, and in an earlier test by 38 in VN."}, "notes": ["The spectrum is that of independent particles, without local fields or spin–orbit coupling. The free electrons' damping isn't calculated, but taken as 0.1 eV. The transitions between bands are smeared by 0.1 eV, and their lifetimes, which would smooth peaks and dips, are left out.", "A reflectance is a flat surface's at normal incidence, and the colour is that of its mirror reflection in daylight. They and ε are means over polarisations. The film is free-standing and has that mean ε, and the sunlight is AM1.5G. The sphere is far smaller than the wavelength, and a value for a range is a mean over photon energy.", "These are the figures of the magnetic order that is given, and can change much with that order. The plasma energy and colour can be far off if the moments are false.", "The lowest plasmon is taken as the first energy at which ε₁ rises through zero with an ε₂ under 2, or under 5 if that zero is sharp. The strongest peak of energy loss can lie far higher. Over 8 eV ε₁ often grazes zero, so the plasmon can be many eV wide, and another zero could have counted. Its energy hasn't been tested against measurement.", "The remaining notes are on the crystal's structure and ground state.", "r²SCAN puts the magnetic metals Cr, Fe and Co too low in energy beside many of their compounds, so one that has been made can seem unstable, most of all where that element is among its competing phases.", "r²SCAN can give a metal moments that are too large, or that the real one lacks, and can choose the wrong order.", "r²SCAN's large moments on Mn made several metals' volumes over 5% too large in our tests."], "caution": "The crystal's structure or ground state is in some doubt; see the notes after the results.", "values": {"unscreened_plasma_energy_of_free_electrons_eV": 3.65, "least_unscreened_plasma_energy_over_polarisations_eV": 3.52, "polarisation_of_plasmon_and_onset": "none, as they are those of the mean ε", "lowest_plasmon_eV": 14.71, "interband_onset_eV": null, "reflectance_percent": {"450 nm": 57, "550 nm": 54, "633 nm": 53, "650 nm": 52}, "permittivity_at_633_nm": {"ε1": 11, "ε2": 25}, "interband_ε2": {"0.5 eV": 30, "0.75 eV": 16, "1 eV": 24, "1.25 eV": 26, "1.5 eV": 22, "2 eV": 26, "3 eV": 18, "5 eV": 6.9}, "colour_CIELAB": {"L*": 79, "a*": -1, "b*": -2, "C*": 2}, "sunlight_absorbed_by_an_opaque_piece_percent": 46, "daylight_through_a_10_nm_film_percent": 16, "width_of_hyperbolic_range_eV": 0.0, "absorption_of_a_small_sphere_in_water_um2_per_um3": {"400 to 700 nm": 10, "700 to 1350 nm": 4.3}, "mean_interband_ε2_from_800_to_2500_nm": 23}, "structure": {"cell": {"a": 4.049, "c": 3.153}, "sites": [["Mn", "1a", 0, 0, 0], ["Mn", "2e", 0, 0.5, 0.5], ["Co", "1c", 0.5, 0.5, 0]], "relaxed_in": "r²SCAN", "starting_structure": "a calculated one from the Alexandria database"}, "ground_state": {"method": "r²SCAN", "program": "dft", "energy_above_hull_meV_per_atom": 73, "magnetic_order": "ferrimagnetic"}, "notes_on_the_results": {"notes": ["The free electrons' plasma energy is 3.65 eV (3.7 across c and 3.5 along c). The mean ε₁ first rises through zero at 0.72 eV, but with an ε₂ of 20 that is too damped to count as a plasmon. The lowest zero that is sharp, or has little loss, is the plasmon at 14.71 eV.", "Up to 8 eV, the mean ε₂ of the transitions between bands has local peaks of 31 at 1.2 eV and 28 at 2.4 eV. It is already over 1 at 0.3 eV, the lowest energy that is looked at, so no onset is given. A clear window, in which it stays under 1 just above the plasmon, is looked for only where the plasmon lies under 5 eV.", "The absorption of a small sphere of it in water has no strong, clear peak between 0.5 and 5 eV, but rises to 78 μm² per μm³ by 5 eV. The sphere's plasmon needs ε₁ near −3.5 and a small ε₂.", "From 2.52 eV to 2.66 eV, ε₁ is negative for one polarisation and positive for another, and that is the widest of several such stretches. But to count as hyperbolic it has to be larger in size than ε₂ in both, and no such range is 0.05 eV wide. Within that stretch it comes nearest at 2.55 eV, where ε is 1.2 + 24i across c and −1.5 + 28i along c.", "The remaining notes are on the crystal's structure and ground state.", "The crystal's relaxation moved far from the starting structure.", "The crystal's relaxation began in space group Pmm2 with 4 atoms in the primitive cell, and ended within 0.03 Å of the higher symmetry of space group P4/mmm.", "Another structure of this formula, one from the Materials Project in space group Cmcm, lies 9 meV per atom below the crystal."]}, "run_times": {"this_property": ["r²SCAN single point with independent-particle optics (4 atoms, 3,960 k-points, 38 empty bands, k·p interpolation between the k-points, spin-polarised): 19 min on 4 vCPUs (AMD EPYC)."]}}